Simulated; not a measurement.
{"material": "amorphous SiO₂/largely crystalline HfO₂ with an oxide layer of 75% Sm and 25% P", "family": "dipole layers between amorphous silica and largely crystalline hafnia", "design": {"dopant": "Sm", "codopant": "P", "share": 25}, "added_cations_1e14_per_cm2": {"P": 1.81, "Sm": 5.44}, "method": "Learned potentials made this structure. NEP89 quenched the two films, and PET-MAD relaxed them, and then, with every mass set to 25 u, melted the middle of the stack at 5000 K, held it at 3200 K for 4.5 ps, cooled it to 1400 K in 9 ps and then to 100 K, and relaxed it. r²SCAN in our DFT code at 500 eV (PAW, Γ point, dipole correction) then relaxed it for up to 12 steps, towards 0.12 eV/Å. Atoms tagged 0 stayed where the potentials put them, and those tagged 2 moved as one body. The undoped stacks' and crystalline oxides' values were calculated beforehand in our DFT code, with the same PAW files. A threshold shift is the vacuum step of a blank, which is the same stack with a layer of HfO₂, less this stack's. The learned potential is poor for open 4f shells, so it melted Y in place of Sm, and only the DFT relaxation tells the two apart. There Sm is trivalent, with its 4f electrons held in the core, so their levels are left out of the gap. In trials with P alone, no chain of bonds joined the silica to the hafnia in 3 of 16 cells. The shift of such a cell is that of two separate faces with the oxide between them, and not of a bonded gate stack.", "check_against_measurements": "This method missed its check: for six elements, differences between mean shifts were 0.32 V off, where 0.25 was allowed and predicting no change gives 0.44. That supports a large change's direction, and not its size. The other quantities are unchecked. No measured shift was compared for P. No measured shift was compared for Sm.", "limits": "There is no silicon channel, gate metal or fixed charge, and the layer was put at the interface by hand. The potentials have no explicit long-range electrostatics. PET-MAD's energies favour large dipoles more than r²SCAN's do, so it probably exaggerates differences between layers. The slab's free faces can set its gap. The melt's height is fixed by an assumed volume for each oxide, which the added thickness mostly repeats.", "note": "This is one small glass. Its step scatters from glass to glass by 0.6 to 1.2 V, depending on the layer, so only the mean of many is a prediction. A state's shares are as our DFT code divides it among the atoms, and another division would give other shares.", "caution": "Some of these results are doubtful; see the notes after them.", "zero_of_the_shifts": "The blank only adds HfO₂ to HfO₂, which should shift nothing, yet its vacuum step lies 0.26 ± 0.05 V from that of the stack with no layer, for an unknown cause. So the zero of these shifts is unsure by about that much, and those from the blank were mostly more negative than the measured ones.", "threshold_shift_of_all_cells_V": {"mean": -0.531, "standard_error": 0.08, "cells": 126, "mean_from_the_stack_with_no_layer": -0.278}, "r2SCAN": {"vacuum_step_hafnia_less_silica_eV": -1.697, "slab_gap_eV": 4.091, "highest_filled_state_shares": {"O": 0.94, "Si": 0.0, "Hf": 0.04, "Sm": 0.02, "P": 0.0}, "lowest_empty_state_shares": {"O": 0.38, "Si": 0.0, "Hf": 0.62, "Sm": 0.0, "P": 0.0}, "threshold_shift_V": -0.005, "largest_force_left_eV_per_angstrom": 0.061, "dopants": {"P": {"effective_coordination_number": 3.95, "oxygen_bond_angstrom": 1.547, "share_of_its_oxygens_on_Si": 0.12, "share_of_its_oxygens_on_Hf": 0.25}, "Sm": {"effective_coordination_number": 5.33, "oxygen_bond_angstrom": 2.322, "share_of_its_oxygens_on_Si": 0.37, "share_of_its_oxygens_on_Hf": 0.57}}, "Si_O_Si_bridges": 42, "oxygens_on_one_Si": 12, "O_O_bonds": 0}, "structure_from_the_learned_potentials": {"cell_angstrom": [10.5, 10.5, 29.0], "elements": "O O O O O Si Si Si Si O Si Si O O O O O O O O Si Si O O Si Si O O O O Si O O Si Si O O Si O O Si Si Si Si O Si O O O O O O Si Si O O O Si O O O O O Si O O O O O Si O O Hf O Hf Hf Hf Hf O O O O O O O O O O O Hf O O O O O O O O O O O O O O Hf Hf Hf O O O O O Hf Hf Hf O O O O O Hf Hf Hf Hf Hf Hf O Hf O Hf Hf O O O O O Hf Hf O O Hf O O O Sm O O O O O O O P O Sm P Sm O O Sm Sm O Sm O O O", "tags": "0110100111100100111001010110001111000011111110111000011100000000001110012211112111212112212221211212122112122121212112121221222211221111212221121111111111111111111111", "positions_angstrom": [[1.5, 6.109, 8.338], [0.309, 0.164, 16.562], [6.622, 7.218, 13.449], [9.453, 1.032, 5.011], [9.412, 6.009, 12.264], [4.208, 8.184, 6.016], [9.647, 2.476, 5.806], [0.806, 1.68, 16.813], [8.802, 6.786, 10.998], [4.388, 10.478, 10.841], [8.296, 4.545, 9.135], [3.072, 6.487, 8.205], [7.533, 4.379, 7.708], [7.623, 1.748, 14.432], [8.498, 3.562, 5.393], [2.8, 2.696, 7.33], [2.38, 1.448, 9.714], [8.645, 5.534, 14.84], [3.658, 7.537, 12.165], [9.347, 2.106, 7.369], [7.524, 4.675, 6.121], [9.522, 5.086, 13.608], [7.769, 8.031, 7.45], [2.049, 5.456, 11.615], [6.704, 9.218, 7.48], [10.461, 6.417, 8.572], [4.583, 5.046, 11.702], [3.265, 4.152, 5.246], [8.193, 6.123, 5.737], [9.105, 8.671, 5.21], [3.181, 1.101, 11.092], [3.93, 2.447, 11.664], [9.09, 0.694, 9.522], [8.085, 1.625, 10.412], [9.963, 10.041, 5.523], [0.976, 9.902, 5.003], [5.645, 8.907, 6.295], [2.952, 1.328, 8.195], [6.574, 1.142, 10.091], [2.369, 0.245, 12.187], [1.647, 4.394, 12.761], [3.485, 6.227, 11.304], [8.843, 2.046, 13.376], [4.386, 3.711, 12.592], [9.801, 4.939, 8.668], [2.338, 2.895, 5.774], [8.471, 1.395, 11.943], [3.611, 6.57, 9.723], [7.827, 5.779, 10.122], [3.351, 7.867, 7.369], [0.69, 3.065, 5.642], [9.98, 10.101, 7.145], [4.397, 5.188, 5.884], [5.427, 0.136, 9.588], [5.966, 9.249, 8.948], [5.634, 3.508, 13.58], [5.934, 4.643, 5.681], [2.359, 10.478, 5.618], [3.961, 5.355, 7.452], [3.424, 9.337, 5.196], [2.252, 0.192, 7.25], [2.692, 1.472, 5.024], [4.458, 0.77, 8.459], [8.807, 7.499, 6.343], [10.143, 7.243, 7.206], [4.354, 6.725, 5.269], [9.977, 7.215, 9.921], [1.168, 2.948, 12.313], [8.203, 3.178, 9.974], [9.003, 0.622, 7.926], [7.481, 0.161, 7.497], [0.65, 5.006, 13.903], [3.964, 4.991, 23.568], [5.114, 3.24, 23.993], [8.005, 8.664, 19.848], [5.422, 3.221, 18.521], [0.711, 6.805, 18.293], [0.11, 10.034, 18.738], [10.364, 3.249, 23.997], [1.554, 10.278, 20.345], [4.14, 6.831, 19.931], [9.738, 5.375, 18.858], [2.672, 3.247, 23.944], [10.153, 2.798, 17.044], [5.435, 4.991, 22.179], [1.725, 4.865, 18.174], [9.66, 8.118, 18.679], [5.434, 8.493, 22.176], [10.361, 10.248, 23.992], [5.726, 6.665, 18.252], [7.919, 10.247, 23.942], [7.961, 8.496, 21.985], [5.435, 1.494, 22.174], [1.913, 6.864, 16.525], [2.669, 10.244, 23.939], [9.385, 10.248, 20.344], [9.214, 3.026, 19.924], [2.713, 1.499, 21.984], [3.244, 8.624, 15.11], [2.712, 8.498, 21.98], [6.719, 1.715, 18.321], [5.111, 10.243, 23.989], [5.109, 6.741, 23.992], [6.788, 4.831, 18.384], [5.619, 1.818, 14.98], [1.3, 10.249, 22.466], [2.914, 1.465, 19.814], [7.962, 4.995, 21.987], [10.36, 6.746, 23.993], [8.71, 0.162, 18.069], [7.918, 6.75, 23.942], [4.241, 4.989, 18.119], [6.553, 3.243, 22.467], [8.036, 1.322, 19.802], [1.303, 3.25, 22.468], [4.027, 10.154, 19.738], [7.175, 6.717, 20.228], [7.964, 1.499, 21.986], [6.764, 10.287, 20.334], [7.921, 3.247, 23.944], [3.055, 5.034, 19.85], [3.962, 8.492, 23.565], [9.212, 8.496, 23.57], [8.021, 4.818, 19.903], [6.549, 6.743, 22.468], [9.215, 4.996, 23.571], [2.668, 6.748, 23.935], [3.967, 1.493, 23.568], [1.528, 6.672, 20.17], [0.23, 3.57, 18.799], [6.55, 10.244, 22.467], [0.184, 8.498, 22.18], [4.068, 3.276, 20.092], [6.741, 3.221, 20.365], [5.133, 3.304, 16.282], [4.049, 1.666, 18.163], [9.216, 1.498, 23.571], [2.979, 8.514, 19.91], [0.185, 1.502, 22.18], [2.713, 4.993, 21.982], [1.298, 6.747, 22.464], [1.63, 8.637, 18.409], [1.256, 1.523, 18.448], [0.184, 4.997, 22.178], [6.496, 5.579, 14.802], [4.054, 0.991, 14.192], [4.003, 6.229, 15.432], [8.079, 8.132, 11.629], [6.453, 6.677, 16.52], [1.566, 3.307, 20.326], [9.015, 3.615, 13.138], [3.066, 3.998, 13.64], [7.342, 8.498, 13.02], [1.965, 2.354, 15.923], [4.121, 9.363, 13.094], [3.31, 7.47, 16.082], [3.112, 4.367, 16.23], [8.343, 9.019, 14.06], [6.573, 8.509, 18.481], [8.54, 0.08, 15.662], [1.757, 1.538, 13.806], [10.043, 1.26, 14.149], [5.528, 10.381, 18.029], [6.282, 0.224, 16.018], [6.291, 9.563, 12.72], [4.076, 7.897, 17.393]]}, "structure_after_r2SCAN": {"cell_angstrom": [10.5, 10.5, 29.0], "elements": "O O O O O Si Si Si Si O Si Si O O O O O O O O Si Si O O Si Si O O O O Si O O Si Si O O Si O O Si Si Si Si O Si O O O O O O Si Si O O O Si O O O O O Si O O O O O Si O O Hf O Hf Hf Hf Hf O O O O O O O O O O O Hf O O O O O O O O O O O O O O Hf Hf Hf O O O O O Hf Hf Hf O O O O O Hf Hf Hf Hf Hf Hf O Hf O Hf Hf O O O O O Hf Hf O O Hf O O O Sm O O O O O O O P O Sm P Sm O O Sm Sm O Sm O O O", "tags": "0110100111100100111001010110001111000011111110111000011100000000001110012211112111212112212221211212122112122121212112121221222211221111212221121111111111111111111111", "positions_angstrom": [[1.5, 6.109, 8.338], [0.035, -0.083, 16.515], [6.365, 7.265, 13.3], [9.453, 1.032, 5.011], [9.357, 5.956, 12.197], [4.208, 8.184, 6.016], [9.647, 2.476, 5.806], [0.51, 1.447, 16.713], [8.767, 6.752, 10.93], [4.34, 10.388, 10.801], [8.301, 4.523, 9.115], [3.072, 6.487, 8.205], [7.533, 4.379, 7.708], [7.365, 1.726, 14.395], [8.498, 3.562, 5.393], [2.8, 2.696, 7.33], [2.289, 1.351, 9.665], [8.549, 5.738, 14.787], [3.457, 7.401, 12.206], [9.347, 2.106, 7.369], [7.524, 4.675, 6.121], [9.394, 5.135, 13.603], [7.769, 8.031, 7.45], [1.872, 5.39, 11.507], [6.704, 9.218, 7.48], [10.461, 6.405, 8.559], [4.398, 4.936, 11.656], [3.265, 4.152, 5.246], [8.193, 6.123, 5.737], [9.105, 8.671, 5.21], [3.078, 0.934, 11.018], [3.727, 2.326, 11.596], [9.069, 0.686, 9.531], [8.047, 1.619, 10.399], [9.963, 10.041, 5.523], [0.976, 9.902, 5.003], [5.645, 8.907, 6.295], [2.952, 1.328, 8.195], [6.535, 1.132, 10.096], [2.234, 0.062, 12.06], [1.416, 4.344, 12.64], [3.33, 6.145, 11.271], [8.619, 2.078, 13.41], [4.162, 3.59, 12.51], [9.807, 4.925, 8.665], [2.338, 2.895, 5.774], [8.385, 1.446, 11.947], [3.584, 6.559, 9.729], [7.79, 5.755, 10.072], [3.351, 7.867, 7.369], [0.69, 3.065, 5.642], [9.98, 10.101, 7.145], [4.397, 5.188, 5.884], [5.41, 0.11, 9.585], [5.966, 9.233, 8.946], [5.398, 3.379, 13.501], [5.934, 4.643, 5.681], [2.359, 10.478, 5.618], [3.961, 5.355, 7.452], [3.424, 9.337, 5.196], [2.252, 0.192, 7.25], [2.692, 1.472, 5.024], [4.458, 0.77, 8.459], [8.807, 7.499, 6.343], [10.143, 7.243, 7.206], [4.354, 6.725, 5.269], [9.957, 7.204, 9.9], [0.828, 2.951, 12.17], [8.184, 3.163, 9.954], [9.003, 0.622, 7.926], [7.481, 0.161, 7.497], [0.518, 4.957, 13.874], [3.623, 4.759, 23.448], [4.773, 3.008, 23.873], [7.691, 8.456, 19.736], [5.091, 2.991, 18.394], [0.376, 6.578, 18.207], [-0.202, 9.799, 18.648], [10.023, 3.018, 23.877], [1.217, 10.047, 20.23], [3.81, 6.609, 19.851], [9.41, 5.142, 18.773], [2.331, 3.016, 23.824], [9.817, 2.533, 16.934], [5.094, 4.759, 22.059], [1.38, 4.65, 18.08], [9.354, 7.889, 18.622], [5.092, 8.261, 22.057], [10.02, 10.017, 23.872], [5.443, 6.419, 18.177], [7.578, 10.015, 23.823], [7.62, 8.265, 21.865], [5.094, 1.262, 22.054], [1.695, 6.634, 16.451], [2.328, 10.012, 23.82], [9.062, 10.047, 20.249], [8.872, 2.788, 19.788], [2.372, 1.268, 21.865], [2.942, 8.556, 15.131], [2.37, 8.266, 21.86], [6.4, 1.497, 18.145], [4.77, 10.011, 23.87], [4.768, 6.509, 23.872], [6.481, 4.584, 18.258], [5.364, 1.732, 14.895], [0.958, 10.018, 22.347], [2.589, 1.249, 19.706], [7.621, 4.764, 21.868], [10.019, 6.514, 23.873], [8.347, -0.137, 18.001], [7.576, 6.518, 23.823], [3.928, 4.8, 18.04], [6.212, 3.012, 22.347], [7.681, 1.092, 19.675], [0.962, 3.018, 22.349], [3.685, 9.942, 19.662], [6.842, 6.474, 20.108], [7.623, 1.267, 21.866], [6.426, 10.067, 20.22], [7.58, 3.015, 23.824], [2.729, 4.812, 19.747], [3.621, 8.26, 23.446], [8.871, 8.264, 23.451], [7.695, 4.578, 19.784], [6.208, 6.511, 22.348], [8.874, 4.764, 23.452], [2.327, 6.516, 23.816], [3.626, 1.261, 23.448], [1.194, 6.45, 20.067], [-0.103, 3.328, 18.687], [6.209, 10.013, 22.347], [-0.158, 8.266, 22.061], [3.733, 3.057, 19.985], [6.4, 2.98, 20.24], [4.822, 3.132, 16.216], [3.694, 1.46, 18.052], [8.875, 1.267, 23.452], [2.66, 8.293, 19.801], [-0.156, 1.27, 22.061], [2.372, 4.761, 21.863], [0.957, 6.515, 22.344], [1.311, 8.398, 18.301], [0.935, 1.319, 18.356], [-0.158, 4.765, 22.059], [6.334, 5.483, 14.625], [3.809, 0.939, 14.084], [3.771, 6.164, 15.288], [7.98, 8.062, 11.527], [6.177, 6.491, 16.449], [1.221, 3.084, 20.217], [8.738, 3.673, 13.282], [2.814, 3.866, 13.507], [7.226, 8.466, 12.876], [1.669, 2.14, 15.851], [4.069, 9.243, 13.125], [3.048, 7.335, 16.011], [2.742, 4.273, 16.091], [8.248, 8.866, 13.933], [6.271, 8.259, 18.393], [8.277, -0.076, 15.581], [1.507, 1.444, 13.637], [9.791, 1.258, 14.18], [5.152, 10.094, 17.819], [5.945, 0.007, 15.765], [6.272, 9.608, 12.561], [3.811, 7.725, 17.338]]}, "notes_on_the_results": {"known_limit": "Where our DFT code holds a lanthanide's 4f shell in the core, it uses pslibrary's PAW files with an added f projector. That projector was set by agreement with VASP, so a repeat in VASP isn't wholly independent. "}, "run_times": ["melt and quench of 2 cells with the learned potential PET-MAD, 64 runs (166 atoms): 2,978 to 6,451 s each on 4 vCPUs (AMD EPYC, Intel Xeon).", "r²SCAN relaxation in our DFT code, 128 runs (166 atoms): 169 to 1,270 s each on 16 vCPUs (AMD EPYC, Intel Xeon).", "HSE06 single point in our DFT code, 3 runs (166 atoms): 434 to 578 s each on 16 vCPUs (AMD EPYC)."]}